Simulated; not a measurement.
{"formula": "Y2O3", "space_group": "Pnma", "property": "infrared spectrum", "method": {"name": "r²SCAN, from the harmonic vibrations at Γ and the Born charges", "program": "dft", "known_error": "In our tests of r²SCAN on 200 measured infrared and Raman lines of 41 crystals, half of the frequencies were within 1.6% and nine in ten within 7%, soft ones worst, but no intensity was compared with a measurement."}, "notes": ["By symmetry, the optical modes are 10Ag + 5B1g + 10B2g + 5B3g, seen in Raman spectra alone; 9B1u + 4B2u + 9B3u, seen in infrared spectra alone; and 5Au, seen in neither.", "Only a few kinds of bond are examined in naming a mode's motion, so it may also stretch others.", "The lines are at their harmonic, transverse frequencies. Stability away from Γ wasn't calculated. Intensities are areas, averaged over directions and for a mole of the formula as it's written. A relative one has the largest as 100, and is null where symmetry forbids the line. Brackets give the direction of the field that is absorbed. Only the main shares of the kinetic energy are given.", "The remaining notes are on the crystal's structure and ground state.", "The gap in r²SCAN is typically 20 to 30% too narrow, by our tests."], "caution": "The crystal's structure or ground state is in some doubt; see the notes after the results.", "values": {"infrared_active_lines": 22, "strongest_line_cm-1": 305, "its_intensity_km_per_mol": 1340, "total_intensity_km_per_mol": 4452, "highest_polar_longitudinal_frequency_cm-1": 637, "lines": [{"frequency_cm-1": 72, "symmetry": "B1g", "relative_intensity": null, "raman_active": true, "kinetic_energy": "Y 89%"}, {"frequency_cm-1": 78, "symmetry": "Au", "relative_intensity": null, "raman_active": false, "kinetic_energy": "Y 85%, O 15%"}, {"frequency_cm-1": 78, "symmetry": "Ag", "relative_intensity": null, "raman_active": true, "kinetic_energy": "Y 87%"}, {"frequency_cm-1": 87, "symmetry": "B3g", "relative_intensity": null, "raman_active": true, "kinetic_energy": "Y 96%"}, {"frequency_cm-1": 95, "symmetry": "Au", "relative_intensity": null, "raman_active": false, "kinetic_energy": "Y 89%"}, {"frequency_cm-1": 99, "symmetry": "B1u (∥ c)", "relative_intensity": 2, "raman_active": false, "kinetic_energy": "Y 78%, O 22%"}, {"frequency_cm-1": 109, "symmetry": "B3u (∥ a)", "relative_intensity": 5, "raman_active": false, "kinetic_energy": "Y 74%, O 26%"}, {"frequency_cm-1": 122, "symmetry": "B2u (∥ b)", "relative_intensity": 4, "raman_active": false, "kinetic_energy": "Y 91%"}, {"frequency_cm-1": 127, "symmetry": "B2g", "relative_intensity": null, "raman_active": true, "kinetic_energy": "Y 72%, O 28%"}, {"frequency_cm-1": 132, "symmetry": "Ag", "relative_intensity": null, "raman_active": true, "kinetic_energy": "Y 88%"}, {"frequency_cm-1": 152, "symmetry": "B1u (∥ c)", "relative_intensity": 39, "raman_active": false, "kinetic_energy": "O 75%, Y 25%"}, {"frequency_cm-1": 159, "symmetry": "B3g", "relative_intensity": null, "raman_active": true, "kinetic_energy": "Y 94%"}, {"frequency_cm-1": 165, "symmetry": "B1g", "relative_intensity": null, "raman_active": true, "kinetic_energy": "Y 96%"}, {"frequency_cm-1": 165, "symmetry": "B3u (∥ a)", "relative_intensity": 1, "raman_active": false, "kinetic_energy": "Y 88%"}, {"frequency_cm-1": 166, "symmetry": "Ag", "relative_intensity": null, "raman_active": true, "kinetic_energy": "Y 76%, O 24%"}, {"frequency_cm-1": 171, "symmetry": "B2g", "relative_intensity": null, "raman_active": true, "kinetic_energy": "Y 84%, O 16%"}, {"frequency_cm-1": 207, "symmetry": "B3u (∥ a)", "relative_intensity": 4, "raman_active": false, "kinetic_energy": "Y 84%, O 16%"}, {"frequency_cm-1": 231, "symmetry": "B2g", "relative_intensity": null, "raman_active": true, "kinetic_energy": "Y 97%"}, {"frequency_cm-1": 237, "symmetry": "B1u (∥ c)", "relative_intensity": 1, "raman_active": false, "kinetic_energy": "Y 77%, O 23%"}, {"frequency_cm-1": 247, "symmetry": "Ag", "relative_intensity": null, "raman_active": true, "kinetic_energy": "Y 70%, O 30%"}, {"frequency_cm-1": 259, "symmetry": "B2g", "relative_intensity": null, "raman_active": true, "kinetic_energy": "Y 61%, O 39%"}, {"frequency_cm-1": 265, "symmetry": "B3u (∥ a)", "relative_intensity": 57, "raman_active": false, "kinetic_energy": "O 59%, Y 41%"}, {"frequency_cm-1": 279, "symmetry": "Au", "relative_intensity": null, "raman_active": false, "kinetic_energy": "O 83%, Y 17%", "motion": "stretches Y–O"}, {"frequency_cm-1": 284, "symmetry": "B1u (∥ c)", "relative_intensity": 0, "raman_active": false, "kinetic_energy": "Y 92%"}, {"frequency_cm-1": 290, "symmetry": "B2g", "relative_intensity": null, "raman_active": true, "kinetic_energy": "Y 56%, O 44%"}, {"frequency_cm-1": 298, "symmetry": "B2u (∥ b)", "relative_intensity": 12, "raman_active": false, "kinetic_energy": "O 90%", "motion": "stretches Y–O"}, {"frequency_cm-1": 305, "symmetry": "B1g", "relative_intensity": null, "raman_active": true, "kinetic_energy": "O 89%", "motion": "stretches Y–O"}, {"frequency_cm-1": 305, "symmetry": "B2u (∥ b)", "relative_intensity": 100, "raman_active": false, "kinetic_energy": "O 83%, Y 17%", "motion": "stretches Y–O"}, {"frequency_cm-1": 307, "symmetry": "Ag", "relative_intensity": null, "raman_active": true, "kinetic_energy": "O 56%, Y 44%"}, {"frequency_cm-1": 310, "symmetry": "B1u (∥ c)", "relative_intensity": 2, "raman_active": false, "kinetic_energy": "O 85%"}, {"frequency_cm-1": 315, "symmetry": "B3u (∥ a)", "relative_intensity": 14, "raman_active": false, "kinetic_energy": "O 90%"}, {"frequency_cm-1": 320, "symmetry": "B3g", "relative_intensity": null, "raman_active": true, "kinetic_energy": "O 95%", "motion": "stretches Y–O"}, {"frequency_cm-1": 327, "symmetry": "Ag", "relative_intensity": null, "raman_active": true, "kinetic_energy": "O 84%, Y 16%"}, {"frequency_cm-1": 327, "symmetry": "B3u (∥ a)", "relative_intensity": 15, "raman_active": false, "kinetic_energy": "O 95%"}, {"frequency_cm-1": 329, "symmetry": "B1u (∥ c)", "relative_intensity": 61, "raman_active": false, "kinetic_energy": "O 77%, Y 23%", "motion": "stretches Y–O"}, {"frequency_cm-1": 349, "symmetry": "Au", "relative_intensity": null, "raman_active": false, "kinetic_energy": "O 95%", "motion": "stretches Y–O"}, {"frequency_cm-1": 357, "symmetry": "B1g", "relative_intensity": null, "raman_active": true, "kinetic_energy": "O 99%", "motion": "stretches Y–O"}, {"frequency_cm-1": 366, "symmetry": "B2g", "relative_intensity": null, "raman_active": true, "kinetic_energy": "O 98%", "motion": "stretches Y–O"}, {"frequency_cm-1": 368, "symmetry": "B3g", "relative_intensity": null, "raman_active": true, "kinetic_energy": "O 99%", "motion": "stretches Y–O"}, {"frequency_cm-1": 368, "symmetry": "Ag", "relative_intensity": null, "raman_active": true, "kinetic_energy": "O 90%", "motion": "stretches Y–O"}, {"frequency_cm-1": 413, "symmetry": "Ag", "relative_intensity": null, "raman_active": true, "kinetic_energy": "O 95%"}, {"frequency_cm-1": 416, "symmetry": "B3u (∥ a)", "relative_intensity": 0, "raman_active": false, "kinetic_energy": "O 99%", "motion": "stretches Y–O"}, {"frequency_cm-1": 422, "symmetry": "Au", "relative_intensity": null, "raman_active": false, "kinetic_energy": "O 96%"}, {"frequency_cm-1": 423, "symmetry": "B3g", "relative_intensity": null, "raman_active": true, "kinetic_energy": "O 96%"}, {"frequency_cm-1": 428, "symmetry": "B2u (∥ b)", "relative_intensity": 6, "raman_active": false, "kinetic_energy": "O 96%"}, {"frequency_cm-1": 429, "symmetry": "B1g", "relative_intensity": null, "raman_active": true, "kinetic_energy": "O 96%"}, {"frequency_cm-1": 437, "symmetry": "B2g", "relative_intensity": null, "raman_active": true, "kinetic_energy": "O 98%"}, {"frequency_cm-1": 458, "symmetry": "B1u (∥ c)", "relative_intensity": 0, "raman_active": false, "kinetic_energy": "O 94%"}, {"frequency_cm-1": 464, "symmetry": "B2g", "relative_intensity": null, "raman_active": true, "kinetic_energy": "O 88%"}, {"frequency_cm-1": 495, "symmetry": "Ag", "relative_intensity": null, "raman_active": true, "kinetic_energy": "O 99%", "motion": "stretches Y–O"}, {"frequency_cm-1": 548, "symmetry": "B1u (∥ c)", "relative_intensity": 0, "raman_active": false, "kinetic_energy": "O 99%", "motion": "stretches Y–O"}, {"frequency_cm-1": 565, "symmetry": "Ag", "relative_intensity": null, "raman_active": true, "kinetic_energy": "O 97%", "motion": "stretches Y–O"}, {"frequency_cm-1": 568, "symmetry": "B2g", "relative_intensity": null, "raman_active": true, "kinetic_energy": "O 94%", "motion": "stretches Y–O"}, {"frequency_cm-1": 573, "symmetry": "B3u (∥ a)", "relative_intensity": 0, "raman_active": false, "kinetic_energy": "O 92%", "motion": "stretches Y–O"}, {"frequency_cm-1": 588, "symmetry": "B3u (∥ a)", "relative_intensity": 7, "raman_active": false, "kinetic_energy": "O 91%", "motion": "stretches Y–O"}, {"frequency_cm-1": 598, "symmetry": "B2g", "relative_intensity": null, "raman_active": true, "kinetic_energy": "O 93%", "motion": "stretches Y–O"}, {"frequency_cm-1": 598, "symmetry": "B1u (∥ c)", "relative_intensity": 0, "raman_active": false, "kinetic_energy": "O 97%", "motion": "stretches Y–O"}]}, "structure": {"cell": {"a": 5.975, "b": 3.315, "c": 12.926}, "sites": [["Y", "4c", 0.1822, 0.25, 0.198], ["Y", "4c", 0.2594, 0.25, 0.9492], ["O", "4c", 0.0255, 0.25, 0.3916], ["O", "4c", 0.1287, 0.25, 0.7806], ["O", "4c", 0.3614, 0.25, 0.5631]], "relaxed_in": "r²SCAN", "starting_structure": "a calculated one from the Materials Cloud three-dimensional crystals database, as copied in the data set Massive Atomic Diversity"}, "ground_state": {"method": "r²SCAN", "program": "dft", "energy_above_hull_meV_per_atom": 101, "magnetic_order": "none"}, "notes_on_the_results": {"notes": ["The Born charges, as means over directions and each element's atoms, are 3.77 for Y and −2.52 for O.", "The remaining notes are on the crystal's structure and ground state.", "The crystal lies 101 meV per atom above another structure of this formula, a measured one (COD 1513300) in space group Ia-3."]}, "run_times": {"this_property": ["r²SCAN DFPT Γ-point phonons, permittivity and Born charges with their ground state (20 atoms, 36 k-points, further k-points of its own for the field's response): 48 s on 16 vCPUs (AMD EPYC)."]}}